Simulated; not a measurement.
{"subject": "InGaZnO₄ with Hf on 4% of the Zn sites (4.9×10²⁰ cm⁻³)", "series": ["Dopants on 4% of the Zn sites of InGaZnO₄ (4.9×10²⁰ cm⁻³)", "Hf on Zn in InGaZnO₄"], "host": {"name": "InGaZnO₄", "space_group": "R3m", "conventional_vectors_ang": {"a": [-1.655, 2.867, 0.0], "b": [3.311, 0.0, 0.0], "c": [0.0, 0.0, -25.765]}, "about": "Its lattice was relaxed beforehand in our DFT code, with r²SCAN. It's a crystal with its Ga and Zn in separate layers. Real IGZO has those mixed, and in transistors is mostly amorphous.", "conduction_edge_at": "Γ", "valence_edge_at": "0.33 of the way from Γ to Z"}, "cell": {"about": "One neutral dopant in a periodic cell with the undoped lattice, so the dopants form an ordered array, all of them substitutional, with no pairs, clusters or compensating defects. It doesn't show whether so much can be dissolved, or how much of it would be active in a real sample. In particular, one neutral dopant can't form a negative DX centre by taking another's electron.", "formula": "Zn24In25Ga25O100Hf", "nearest_dopants_apart_ang": 12.8, "vectors_ang": [[0.0, -9.557, -8.588], [8.277, -4.779, 8.588], [-8.277, -4.779, 8.588]]}, "structure": {"method": "r²SCAN in VASP 6.6.1 (our patched build), on a k-mesh of 3×3×3, through Γ, with our own optimiser. PBEsol first relaxed 6 starts with no symmetry in a cell of 63 atoms: the dopant on its site, with its neighbours moved out or in, with a bond broken in either of two ways, and shaken. r²SCAN then relaxed the lowest few there, each with the symmetry that it nearly had, and the best once more with no symmetry and a bond stretched. That search was repeated in a cell of 28 atoms, where free electrons cost more, and its best form, if new, was tried too. The lowest, and up to five others that might be lower at this concentration, were then relaxed in this cell. A form with less symmetry is taken only if it's lower by about 0.03 eV. In r²SCAN, a dopant whose valence differs from the replaced atom's began with a moment, and unless one is given lost it, or was lower without it. A hybrid's own relaxation, which wasn't run, might trap a carrier that this leaves free.", "known_error": "The search can miss a lower form for a dopant with two or more spare electrons. ", "site": "Zn site, beside 4 O", "point_group": "3m", "keeps_the_site's_symmetry": true, "dopant's_move_ang": 0.05, "bonds_ang": ["O 1.971", "O 1.971", "O 1.971", "O 1.973"], "the_replaced_atom's_bonds_ang": ["O 1.969", "O 1.993", "O 1.993", "O 1.993"], "atoms_near_the_dopant_ang": ["Hf 0.000 0.000 0.000", "O 0.000 1.919 0.449", "O -1.662 -0.959 0.449", "O 1.662 -0.959 0.449", "O 0.000 0.000 -1.973", "O 0.000 0.000 2.301", "Ga 0.000 1.947 2.586", "Ga -1.686 -0.974 2.586", "Ga 1.686 -0.974 2.586", "Zn 3.406 0.016 -0.075", "Zn -3.406 0.016 -0.075", "Zn -1.689 -2.958 -0.075", "Zn 1.689 -2.958 -0.075", "Zn 1.717 2.942 -0.075", "Zn -1.717 2.942 -0.075", "In 0.000 1.952 -3.144", "In -1.690 -0.976 -3.144", "In 1.690 -0.976 -3.144", "O 0.000 -3.806 0.509", "O -3.296 1.903 0.510", "O 3.296 1.903 0.510", "O 3.301 -0.006 -2.029", "O -3.301 -0.006 -2.029", "O -1.656 -2.856 -2.030", "O 1.656 -2.856 -2.030", "O 1.645 2.862 -2.030", "O -1.645 2.862 -2.030", "O -1.665 -2.846 2.430", "O 1.665 -2.846 2.430", "O -1.632 2.865 2.430", "O 1.632 2.865 2.430", "O -3.297 -0.019 2.430", "O 3.297 -0.019 2.430"]}, "lattice_strain": {"method": "r²SCAN in VASP 6.6.1 (our patched build): the doped cell's stress, less the undoped cell's and corrected for the plane waves' cutoff and the forces left on its atoms, over the host's stiffness. This is the strain that would free the cell, to first order, averaged over the dopant's orientations. It includes the free carriers' own effect. The bands below are at the undoped lattice, and the gap's further change is the undoped host's under this strain, in r²SCAN.", "known_error": "Against measured lattices, for 17 dopants in Si, Ge, diamond, GaAs, GaSb and two oxides, the median error in the strain over the dopants' density was 0.25 Å³, or 9%, with every sign right, which passed our check. In those oxides, Nb's in SrTiO₃ was 1% too large, and Sn's in In₂O₃ 37% too small. It has no layered host.", "mean_linear_strain_percent": 0.248, "by_axis_percent": {"across c": 0.194, "along c": 0.355}, "linear_strain_over_the_dopants'_density_ang3": 5.05, "gap's_further_change_eV": -0.031}, "bands": {"method": "Each method is a self-consistent run in VASP 6.6.1 (our patched build) on the structure above, with a Gaussian smearing of 0.08 eV and no spin–orbit coupling. Our own script unfolds its orbitals by projecting them on the host's Bloch states. A doped cell's band edge is where most of the weight of the host's edge state has gone, so the dopant's own states may lie in the gap beyond it. Where the dopant splits degenerate states, an edge or valley is the mean of those that fold onto one k-point of the cell. Changes are from the same cell with no dopant, and an edge's own shift is against the mean potential at the cores of the host's atoms beyond the dopant's neighbours. A share on an atom is that of the weight within all the atoms' spheres. Carriers count as free where over half of their orbital (or 35%, if that gives a whole number of them) lies on the host's few states nearest the edge, or nearly all on its nearest dozen, and the edge itself holds some. Two filled orbitals that share one such state evenly count as one. The plane waves reach 430 eV, with the PAW files Ga_d_GW, Hf_pv, In_d_GW, O_GW and Zn_GW. The undoped host's Fermi surface for that many carriers comes from fine k-meshes of its primitive cell, in the same method, at 0 K, and gives the rigid bands' values. The unfolded band's shift and slope at one pair of k-points then give the values with the dopant, and those with the same carriers in a uniform background in its place. Those points lie away from the array's Bragg planes, on HSE06's surface for the nearest of 0.5, 1, 2 or 3 carriers in the cell. An ordered array also slows an orbital just by mixing in the host's states that it folds nearby, as a random alloy wouldn't. So the slope is divided by that which the same mixture of up to 14 of the nearest would have in the rigid bands. The Fermi level and the edges keep the array's repulsion between those states, except among nearly level ones, whose mean is taken. The optical mass is ne²/ε₀ωp², with ωp unscreened, so a measured plasma edge lies lower by about √ε∞. It has no enhancement by phonons. None of these functionals has the carriers' dynamical screening, which narrows a real doped crystal's gap, and only the hybrid has part of their exchange. The absorption edge is the lowest vertical transition that the carriers don't block, whether or not it's allowed, with no excitons or band tails. The band that holds no carriers is taken to shift as its edge does. The array folds host states near the conduction edge onto each other, and the dopant's self-consistent potential mixes them. The scattering potential is the root-mean-square matrix element between those that first become nearly level, about 0.80 eV from the edge and 0.50 Å⁻¹ apart, times the cell's volume. Where a second band is nearly level at the same wavevector, the mean includes the element with it too, which may be zero by symmetry. In the Born approximation the rate of scattering between them goes as its square. It isn't a mobility, and says nothing of scattering between other states. It's left out where the dopant mixes them strongly with further levels. Levels are from the doped cell's valence edge, and their ranges are over the k-points that were run. The dopant's own are the states with over a quarter of their weight on it, within the energies that were looked at.", "known_error": "The masses missed our check against measured plasma energies: for 10 pairs of host and dopant, HSE06's median error was 32%, and the meta-GGAs' 19 to 34%. In HSE06, Mo in In₂O₃ got no mass, and counts as a miss. P in Ge was within 1%, Sn in In₂O₃ about 10% too light, C in GaAs 45% too heavy, and Nb in SrTiO₃ 65% too light. Two labs' masses for Al in ZnO themselves differ by a factor of 1.8. The rise of the absorption edge, or of the Fermi level over the valence edge, missed our check: for 10 donors in oxides and GaN, HSE06's was always above the measured one, by a median of 0.24 eV, or 82%, and the meta-GGAs' by 0.23 to 0.29 eV. It had the right order in 39 of the 41 pairs of one lab's samples that differ by over 0.05 eV. The gap's narrowing by carriers missed our check: for Si in β-Ga₂O₃ and Zn in GaAs, HSE06 gave only about 12% of that inferred from measurements, and the meta-GGAs about 5%. In our tests on F in ZnO and Al in Si, a cutoff of 620 eV with finer grids moved the meta-GGAs' change of gap, Fermi level and mass by at most 1%. For Al in 54 atoms of Si, a finer k-mesh moved HSE06's by 3%, 1% and under 1%. The array's shape matters. For 147 dopants in two shapes of cell, scaled to one concentration, r²SCAN's change of gap differed by a median of 0.012 eV (28% of it), and for one in ten by over 0.04 eV, or more than its own size. Between two shapes of cell, for 120 donors and acceptors in r²SCAN, the dopant's effect on the Fermi level differed by a median of 0.006 eV (2% of its depth), and for one in ten by over 0.04 eV (9%). Its effect on the mass differed by under 4% of the mass for nine in ten.", "r²SCAN, a meta-GGA": {"k_mesh": "3×3×3, through Γ", "spin": "It was run without spin.", "outcome": "Each dopant gives 2 free electrons to the host's conduction band, or 9.8×10²⁰ cm⁻³.", "undoped_gap_eV": 1.749, "gap_change_eV": -0.007, "conduction_edge": {"shift_eV": -0.033, "weight_kept_percent": 99, "on_the_dopant_percent": 0.4}, "valence_edge": {"shift_eV": -0.025, "weight_kept_percent": 84, "on_the_dopant_percent": 0.1}, "free_electrons": {"with_the_dopant": {"fermi_level_above_the_conduction_edge_eV": 1.122, "fermi_level_above_the_valence_edge_eV": 2.863, "absorption_edge's_rise_eV": 1.117, "optical_mass_in_electron_masses": 0.412, "unscreened_plasma_energy_eV": 1.81}, "undoped_in_a_uniform_background": {"gap_change_eV": -0.002, "fermi_level_above_the_conduction_edge_eV": 1.14, "absorption_edge's_rise_eV": 1.141, "optical_mass_in_electron_masses": 0.412, "unscreened_plasma_energy_eV": 1.81}, "undoped_with_rigid_bands": {"fermi_level_above_the_conduction_edge_eV": 1.135, "absorption_edge's_rise_eV": 1.137, "optical_mass_in_electron_masses": 0.414, "optical_mass_by_axis": {"across c": 0.411, "along c": 0.422}, "unscreened_plasma_energy_eV": 1.81, "states_at_the_fermi_level_per_eV_cm3": 1.7e+21}}, "band_at_the_fermi_surface": {"slope_over_the_undoped_band's": 1.0, "with_only_the_seven_nearest_put_down_to_the_array": 1.0, "with_the_array's_own_slowing": 0.99, "weight_kept_percent": 98, "on_the_dopant_percent": 0.3, "on_the_replaced_atom_when_undoped_percent": 0.3}, "scattering_potential_for_electrons_eV_ang3": 61.0, "dopant's_own_levels": [{"shell": "d", "lies": "in the conduction band", "mean_eV": 5.2, "range_eV": [5.18, 5.25], "filled_percent": 0, "on_the_dopant_percent": 42}], "energies_looked_at_eV": [-1.2, 5.2]}, "TASK, a meta-GGA made for band gaps": {"k_mesh": "3×3×3, through Γ", "spin": "It was run without spin.", "outcome": "Each dopant gives 2 free electrons to the host's conduction band, or 9.8×10²⁰ cm⁻³.", "undoped_gap_eV": 2.669, "gap_change_eV": -0.034, "conduction_edge": {"shift_eV": -0.068, "weight_kept_percent": 99, "on_the_dopant_percent": 0.4}, "valence_edge": {"shift_eV": -0.034, "weight_kept_percent": 84, "on_the_dopant_percent": 0.1}, "free_electrons": {"with_the_dopant": {"fermi_level_above_the_conduction_edge_eV": 1.043, "fermi_level_above_the_valence_edge_eV": 3.678, "absorption_edge's_rise_eV": 1.011, "optical_mass_in_electron_masses": 0.417, "unscreened_plasma_energy_eV": 1.8}, "undoped_in_a_uniform_background": {"gap_change_eV": -0.027, "fermi_level_above_the_conduction_edge_eV": 1.061, "absorption_edge's_rise_eV": 1.037, "optical_mass_in_electron_masses": 0.416, "unscreened_plasma_energy_eV": 1.8}, "undoped_with_rigid_bands": {"fermi_level_above_the_conduction_edge_eV": 1.051, "absorption_edge's_rise_eV": 1.053, "optical_mass_in_electron_masses": 0.423, "optical_mass_by_axis": {"across c": 0.415, "along c": 0.441}, "unscreened_plasma_energy_eV": 1.79, "states_at_the_fermi_level_per_eV_cm3": 1.7e+21}}, "band_at_the_fermi_surface": {"slope_over_the_undoped_band's": 1.02, "with_only_the_seven_nearest_put_down_to_the_array": 1.01, "with_the_array's_own_slowing": 1.0, "weight_kept_percent": 97, "on_the_dopant_percent": 0.3, "on_the_replaced_atom_when_undoped_percent": 0.3}, "scattering_potential_for_electrons_eV_ang3": 77.0, "dopant's_own_levels": [{"shell": "d", "lies": "in the conduction band", "mean_eV": 5.89, "range_eV": [5.78, 5.99], "filled_percent": 0, "on_the_dopant_percent": 41}], "energies_looked_at_eV": [-1.2, 6.1]}, "LAK, a meta-GGA made for gaps and bonding": {"k_mesh": "3×3×3, through Γ", "spin": "It was run without spin.", "outcome": "Each dopant gives 2 free electrons to the host's conduction band, or 9.8×10²⁰ cm⁻³.", "undoped_gap_eV": 1.98, "gap_change_eV": 0.002, "conduction_edge": {"shift_eV": -0.024, "weight_kept_percent": 99, "on_the_dopant_percent": 0.4}, "valence_edge": {"shift_eV": -0.025, "weight_kept_percent": 84, "on_the_dopant_percent": 0.1}, "free_electrons": {"with_the_dopant": {"fermi_level_above_the_conduction_edge_eV": 1.091, "fermi_level_above_the_valence_edge_eV": 3.073, "absorption_edge's_rise_eV": 1.095, "optical_mass_in_electron_masses": 0.415, "unscreened_plasma_energy_eV": 1.81}, "undoped_in_a_uniform_background": {"gap_change_eV": 0.012, "fermi_level_above_the_conduction_edge_eV": 1.109, "absorption_edge's_rise_eV": 1.122, "optical_mass_in_electron_masses": 0.414, "unscreened_plasma_energy_eV": 1.81}, "undoped_with_rigid_bands": {"fermi_level_above_the_conduction_edge_eV": 1.107, "absorption_edge's_rise_eV": 1.108, "optical_mass_in_electron_masses": 0.416, "optical_mass_by_axis": {"across c": 0.411, "along c": 0.424}, "unscreened_plasma_energy_eV": 1.8, "states_at_the_fermi_level_per_eV_cm3": 1.7e+21}}, "band_at_the_fermi_surface": {"slope_over_the_undoped_band's": 1.0, "with_only_the_seven_nearest_put_down_to_the_array": 1.0, "with_the_array's_own_slowing": 0.99, "weight_kept_percent": 98, "on_the_dopant_percent": 0.3, "on_the_replaced_atom_when_undoped_percent": 0.3}, "scattering_potential_for_electrons_eV_ang3": 67.0, "dopant's_own_levels": [{"shell": "d", "lies": "in the conduction band", "mean_eV": 5.37, "range_eV": [5.24, 5.45], "filled_percent": 0, "on_the_dopant_percent": 42}], "energies_looked_at_eV": [-1.2, 5.5]}, "no_result": {"HSE06": "It wasn't run in this cell."}, "agreement": "The methods agree on the number of free carriers. At the undoped lattice the gap changes by no more than 0.01 eV in r²SCAN and LAK, and narrows in TASK. Against the rigid bands', the optical mass changes by no more than 8% in r²SCAN, TASK and LAK."}, "run_times": ["PBEsol relaxation of a doped cell in VASP, 12 runs (28 to 63 atoms): 100 to 840 s each on 8 vCPUs (AMD EPYC, Intel Xeon).", "r²SCAN relaxation of a doped cell in VASP, 7 runs (63 to 175 atoms): 1,372 to 11,037 s each on 32 vCPUs (AMD EPYC, Intel Xeon).", "r²SCAN relaxation of a doped cell in VASP, 3 runs (28 atoms): 634 to 1,926 s each on 16 vCPUs (AMD EPYC).", "r²SCAN bands of the doped cell in VASP (175 atoms): 4,286 s on 32 vCPUs (AMD EPYC).", "r²SCAN bands of the undoped cell in VASP (175 atoms): 3,316 s on 32 vCPUs (Intel Xeon).", "r²SCAN bands of the undoped cell with carriers in a uniform background in VASP (175 atoms): 5,846 s on 32 vCPUs (AMD EPYC).", "the doped cell's bands in VASP, with no result as it passed its time limit: 43,204 s on 32 vCPUs (AMD EPYC).", "TASK bands of the doped cell in VASP (175 atoms): 11,671 s on 32 vCPUs (Intel Xeon).", "TASK bands of the undoped cell in VASP (175 atoms): 14,396 s on 32 vCPUs (AMD EPYC).", "TASK bands of the undoped cell with carriers in a uniform background in VASP (175 atoms): 10,469 s on 32 vCPUs (AMD EPYC).", "LAK bands of the doped cell in VASP (175 atoms): 4,359 s on 32 vCPUs (Intel Xeon).", "LAK bands of the undoped cell in VASP (175 atoms): 4,098 s on 32 vCPUs (AMD EPYC).", "LAK bands of the undoped cell with carriers in a uniform background in VASP (175 atoms): 6,181 s on 32 vCPUs (AMD EPYC).", "r²SCAN stress of the doped cell in VASP (175 atoms): 7,914 s on 32 vCPUs (AMD EPYC).", "r²SCAN stress of the undoped cell in VASP (175 atoms): 6,287 s on 32 vCPUs (AMD EPYC)."]}